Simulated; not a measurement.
{"formula": "NaGeP", "space_group": "R3m", "property": "band gap", "method": {"name": "HSE06, without phonons or spin–orbit coupling, but for the values that name the coupling", "program": "dft", "known_error": "In our tests on 150 semiconductors to which it gave 1 to 4 eV, HSE06 missed the measured gap by 0.3 eV on average, and was up to about 1 eV too narrow in ionic ones."}, "notes": ["HSE06's band edges were sought on its k-mesh, at points where the ground state's bands lie at or near their edges, and where its own levels pointed to a narrower gap. So a place that symmetry doesn't fix is usually taken from those bands, and is only rough.", "Coordinates of k are in the reciprocal axes of the conventional cell."], "values": {"band_gap_eV": 1.15, "gap_type": "indirect", "valence_top_at": "near k = (0.08, 0.08, 1.5)", "conduction_bottom_at": "near k = (0.38, 0, 0.27)", "least_direct_gap_eV": 2.23, "least_direct_gap_at": "near k = (0.32, 0, 0.88)", "band_gap_with_spin_orbit_eV": 1.14}, "structure": {"cell": {"a": 3.626, "c": 16.899}, "sites": [["Na", "3a", 0, 0, 0], ["Ge", "3a", 0, 0, 0.1955], ["P", "3a", 0, 0, 0.7929]], "relaxed_in": "r²SCAN+rVV10", "starting_structure": "a calculated one from the Alexandria database"}, "ground_state": {"method": "r²SCAN+rVV10", "program": "dft", "energy_above_hull_meV_per_atom": 0, "band_gap_eV": 0.86, "magnetic_order": "none"}, "notes_on_the_results": {"notes": ["The gap with spin–orbit coupling is HSE06's, less the 0.01 eV that the coupling takes from the gap in r²SCAN on this structure."]}, "run_times": {"this_property": ["HSE06 single point with band energies (3 atoms, 256 k-points, bands at 6 k-points): 13 s on 16 vCPUs (AMD EPYC).", "r²SCAN single point, 2 runs (3 atoms): 4 s (196 k-points) and 6 s (700 k-points) on 4 vCPUs (Intel Xeon).", "r²SCAN single point with band energies, 3 runs (3 atoms, 432 k-points): from 5 s (bands at 22 k-points) to 8 s (bands at 215 k-points) on 4 vCPUs (AMD EPYC), summing to 19 s.", "r²SCAN+SOC single point with band energies (3 atoms, 256 k-points, with a search for the band edges over many further k-points): 22 s on 4 vCPUs (Intel Xeon).", "Together these used 6.9 vCPU-minutes.", "Of these, the runs added for a study of the band edges with spin–orbit coupling (methods run: r²SCAN, r²SCAN+SOC) used 3.4 vCPU-minutes.", "A calculation may also rest on runs that weren't added for it."]}}